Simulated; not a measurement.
{"formula": "BiMgVO5", "space_group": "P2_1/c", "property": "point defect", "of": {"defect": "Mo on V's site"}, "method": {"name": "HSE06 supercell at one k-point, with the atoms held where r²SCAN left them after a search in PBEsol, and corrected for its size", "program": "VASP 6.6.1, with our DFT code for the band gap and the permittivities, and pydefect 0.10.1 for the correction"}, "notes": ["Charges from +1 to −1 were calculated, in a supercell of 96 atoms whose images lie 10.4 Å apart. There, at one mean-value k-point, away from Γ, VASP relaxed twelve defect structures with PBEsol, and then, with r²SCAN, the best at each charge that the defect held. A relaxation stops, often at its first step in the second functional, once it is predicted to gain under 4 meV more in the first or 8 meV in the second, and that gain is counted. One that runs out of steps may have up to 50 meV left. The size correction (after Kumagai and Oba) uses a static permittivity of 9 to 22 by axis.", "Each charge's spin was chosen at a k-point that splits degenerate levels, and in PBEsol unless another came close there, so a higher one may be the true one. Only the nearest neighbours are listed, so longer bonds may be left out.", "In such a compound of Bi and V, HSE06's gap may be too wide as well as too narrow, and the levels' depths err with it.", "The remaining notes are on the crystal's structure and ground state.", "With spin–orbit coupling a gap in r²SCAN is usually too narrow, so it needn't be nearer the real one than the gap without."], "caution": "Some of these results are doubtful; see the notes after them.", "values": {"host_band_gap_eV": 4.4, "stable_charges": [1, 0], "further_charges_may_be_stable": true, "transition_levels": [{"charges": "+1/0", "above_valence_band_eV": 3.17, "below_conduction_band_eV": 1.22}]}, "structure": {"cell": {"a": 5.31, "b": 11.605, "c": 7.847, "beta": 113.03}, "sites": [["Bi", "4e", 0.0656, 0.0947, 0.1796], ["Mg", "4e", 0.4491, 0.079, 0.8236], ["V", "4e", 0.1897, 0.6492, 0.9732], ["O", "4e", 0.1493, 0.1729, 0.6311], ["O", "4e", 0.2373, 0.0261, 0.9837], ["O", "4e", 0.2569, 0.5731, 0.1741], ["O", "4e", 0.2958, 0.5699, 0.8261], ["O", "4e", 0.3261, 0.7145, 0.5155]], "relaxed_in": "r²SCAN", "starting_structure": "a calculated one from the Materials Project"}, "ground_state": {"method": "r²SCAN", "program": "our DFT code", "energy_above_hull_meV_per_atom": 0, "magnetic_order": "none"}, "notes_on_the_results": {"notes": ["VASP then ran HSE06 on four of the defect's structures and on the perfect cell, with the atoms held. Those are the states that were stable in r²SCAN or might become so, with any other spin that lay lowest in PBEsol but that neither of the two could hold, and the hybrid hasn't tested any other charge. The valence-band top is the perfect cell's highest level, moved by r²SCAN's step from its k-point to the true top, and the gap of 4.4 eV is HSE06's by our DFT code. These values leave out spin–orbit coupling, which narrows the ground state's gap by 0.11 eV.", "As the Fermi level rises through the gap, the defect's charge goes from +1 to 0. (+1/0) lies 3.17 eV above the valence-band top and 1.22 eV below the conduction-band bottom. No negative state was found to be stable in the gap (but no starting structure put a second electron into the first one's distortion).", "Counting from the valence-band top, the study from r²SCAN's energies, in the same gap, has (+1/0) at 3.19 eV. That study's energy at a charge of 0 isn't plain r²SCAN's, whose self-interaction tends to spread a carrier. The trapped electron's energy is taken from its orbital, as calculated in the same structure without that carrier.", "At a charge of +1, it has 4 O at 1.76 Å, where V had 4 O at 1.68 to 1.73 Å. At a charge of 0, with one unpaired electron and 89% of the atoms' spin on one V, it has 4 O at 1.75 to 1.78 Å, where V had 4 O at 1.68 to 1.73 Å.", "At a charge of 0, HSE06 leaves a force of 0.7 eV/Å, net of any in the perfect cell, on an atom, so that state might gain up to some tenths of an eV by relaxing. With self-interaction taken out, the study in r²SCAN traps an electron 1.20 eV from the conduction-band bottom, at a charge of 0. Methods can differ by half an eV or more on such a carrier, even on one structure.", "Where Mo has a partly filled d or f shell, its levels are less sure, since its structures and spins come from semilocal functionals, and a hybrid too can misplace such a shell. At a charge of −1 a state with two unpaired electrons lay lowest in PBEsol, but had some of its charge in a band. So the one that was kept, with no unpaired electrons, may be an excited state, and that charge more stable than it seems. At a charge of −1 the extra electrons spread widely from each of the search's usual starting structures that settled in PBEsol, whose conduction band lies too low. So four distorted starting structures were relaxed again at a k-point where that band lies 0.11 eV higher. The lowest structure that kept those electrons localised was relaxed in r²SCAN at the usual k-point, and kept them there too.", "These further numbers aren't settled. Another state at a charge of −1 isn't counted, since a carrier is held only weakly or loosely, and a distortion that wasn't calculated might trap it. If it is counted, then by HSE06's own states, at +1, 0 and −1, the uncounted state at a charge of −1 misses being stable by 0.18 eV.", "The remaining notes are on the crystal's structure and ground state.", "Learned potentials relaxed some other structures of this formula and put them higher, and DFT didn't calculate them, so one may still be lower.", "The ground state's band edges weren't searched for again with spin–orbit coupling, so its gap with that may be too wide.", "Without spin–orbit coupling, a wide gap in r²SCAN of an oxide of Bi is typically within about 10% of the measured edge of absorption."], "on_the_method": {"known_error": "Twenty donors' levels were 0.13 eV from measured ones on average, but the eight deeper than 0.1 eV were 0.3 off and the worst 1.2."}}, "run_times": {"this_property": ["Our DFT code, r²SCAN single point (32 atoms, 24 k-points): 20 s on 4 vCPUs (AMD EPYC).", "Our DFT code, HSE06 single point with band energies (32 atoms, 12 k-points, bands at 5 k-points): 3.6 min on 16 vCPUs (AMD EPYC).", "Our DFT code, r²SCAN single point with band energies (32 atoms, 48 k-points, bands at 4 k-points): 12 s on 16 vCPUs (AMD EPYC).", "Our DFT code, r²SCAN DFPT Γ-point phonons, permittivity and Born charges with their ground state (32 atoms, 24 k-points, further k-points of its own for the field's response): 99 s on 16 vCPUs (AMD EPYC).", "pydefect, finite-size charge corrections, 24 runs: 2 to 7 s each on 4 vCPUs (Intel Xeon), summing to 62 s.", "Its runs, timed or not, include those on the perfect crystal, and the semilocal search for the defect's structures."]}}